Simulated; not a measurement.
{"formula": "AgCl", "space_group": "Fm-3m", "property": "large polarons", "method": {"name": "r²SCAN, by Fröhlich's model and Feynman's solution of it, from the band masses, the Born charges and the vibrations at Γ", "program": "our DFT code", "known_error": "In our tests on six simple semiconductors and halides, the electrons' coupling lay within 20% of the value that follows from measurements in five (listed by Devreese, arXiv:cond-mat/0004497) and was half of it in CuCl (whose measured phonon we took from memory), and holes, edges of d or f bands and compounds of Pb, Bi or Po weren't tested."}, "notes": ["Masses are in electron masses, at the polar phonons' energy from each band edge, and α is the Fröhlich coupling. The model leaves out short-range forces, which can trap a carrier whatever its α.", "The remaining notes are on the crystal's structure and ground state.", "r²SCAN puts Cu's and Ag's filled d levels too high, so such a compound's gap is typically 1 to 2 eV too narrow, and can close."], "caution": "Some of these results are doubtful; see the notes after them.", "structure": {"cell": {"a": 5.545}, "sites": [["Ag", "4a", 0, 0, 0], ["Cl", "4b", 0.5, 0.5, 0.5]], "relaxed_in": "r²SCAN", "starting_structure": "a calculated one from the Materials Project"}, "values": {"electron_frohlich_coupling": 1.72, "electron_polaron_binding_meV": 39, "electron_polaron_mass_m_e": 0.39, "hole_frohlich_coupling": 3.21, "hole_polaron_binding_meV": 75, "hole_polaron_mass_m_e": 1.8, "mean_longitudinal_polar_phonon_meV": 22}, "ground_state": {"method": "r²SCAN", "program": "our DFT code", "energy_above_hull_meV_per_atom": 0, "magnetic_order": "none"}, "notes_on_the_results": {"notes": ["ε∞ is 4.52 and ε₀ is 11.0, and 1/ε∞ − 1/ε₀, as a mean over directions, is 0.130. The longitudinal polar modes that screen most lie at about 22 meV.", "Electrons, at Γ: the conductivity mass is 0.29, and α uses ⟨√m⟩² = 0.29. Summed over the polar modes, α is 1.72, and with a mean phonon of 22 meV the length √(ħ/2mω) is 24.4 Å. The polaron is bound by 39.1 meV, and its mass is 0.39.", "Holes, at L: the conductivity mass is 0.85, and α uses ⟨√m⟩² = 1.0, over 2 bands. Summed over the polar modes, α is 3.21, and with a mean phonon of 22 meV the length √(ħ/2mω) is 13.1 Å. The polaron is bound by 74.8 meV, and its mass is 1.8. The bands' mixing, which is left out, would make the polaron heavier. By direction and band, the masses run from about 0.38 to 5.1 or more, so one mass stands for them only roughly.", "With so narrow a calculated gap, ε∞ and a light band's mass can be far off, and the polarons' values with them.", "The remaining notes are on the crystal's structure and ground state.", "The crystal's relaxation began in space group P2_1/m with 4 atoms in the primitive cell, and ended within 0.03 Å of the higher symmetry of space group Fm-3m.", "Only estimates put some other structures of this formula higher, so one may still be lower. They rest partly on a stored DFT result in VASP's r²SCAN+rVV10, shifted by a fit to the scale of our DFT code's r²SCAN, and partly on structures that a learned potential relaxed, and DFT didn't."]}, "run_times": {"this_property": ["Our DFT code, r²SCAN DFPT Γ-point phonons, permittivity and Born charges with their ground state (2 atoms, 6×6×6 k-mesh, further k-points of its own for the field's response): 10 s on 4 vCPUs (Intel Xeon).", "Our DFT code, r²SCAN single point with band energies, 2 runs (2 atoms, 6×6×6 k-mesh): 4 s (bands at 49 k-points) and 5 s (bands at 56 k-points) on 4 vCPUs (Intel Xeon).", "Together these used 76 vCPU-seconds."]}}